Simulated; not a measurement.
{"formula": "MnTi3V2(PO4)6", "space_group": "R3", "property": "refractive index and optical absorption", "method": {"name": "r²SCAN+U by independent particles, moved to HSE06's gap, without excitons, local fields, phonons or spin–orbit coupling", "program": "dft", "known_error": "We have no test on magnets, and in our tests on 54 other crystals with direct gaps over 1.2 eV, it missed the refractive index measured below the gap by 3% on average."}, "notes": ["In a magnet one shift for all transitions is crude, and those within an ion's own shell, which colour many such crystals, are missing.", "HSE06 can hold up moments and open a false gap in a compound that is really a metal, as many with one d electron or a mixed valence are.", "The onsets share the error of HSE06's gap. In our tests on 44 magnetic insulators of 3d metals, HSE06 missed the measured gap, mostly an edge of absorption, by 0.7 eV on average, and was usually too wide.", "The remaining notes are on the crystal's structure and ground state.", "In our tests on oxides, the gap in r²SCAN with a U missed measured ones by 0.5 eV on average, and was about as often too wide as too narrow.", "r²SCAN+U can choose the wrong magnetic order, or give one to a crystal that really has none."], "caution": "The crystal's structure or ground state is in some doubt; see the notes after the results.", "values": {"refractive_index_at_long_wavelengths": 1.91, "electronic_permittivity": 3.64, "refractive_index_at_589_nm": 1.73, "refractive_index_at_589_nm_by_polarisation": {"across c": 1.87, "along c": 1.4}, "birefringence_at_long_wavelengths": 0.145, "birefringence_at_589_nm": 0.467, "abbe_number": null, "onset_of_direct_absorption_at_1_per_μm_eV": 1.73, "onset_above_band_gap_eV": 0.07, "onset_of_direct_absorption_at_10_per_μm_eV": 1.89, "direct_absorption_at_589_nm_per_μm": 1.4, "efficiency_of_an_ideal_solar_cell_0.5_μm_thick_by_direct_absorption_percent": 23.9}, "structure": {"cell": {"a": 8.615, "c": 20.66}, "sites": [["Mn", "3a", 0, 0, -0.0012], ["Ti", "3a", 0, 0, 0.2091], ["Ti", "3a", 0, 0, 0.5015], ["Ti", "3a", 0, 0, 0.7125], ["V", "3a", 0, 0, 0.357], ["V", "3a", 0, 0, 0.8561], ["P", "9b", 0.0355, 0.3679, 0.7703], ["P", "9b", 0.0438, 0.6725, 0.2717], ["O", "9b", 0.0028, 0.1892, 0.163], ["O", "9b", -0.001, 0.8083, 0.6666], ["O", "9b", 0.0206, 0.1819, 0.78], ["O", "9b", 0.0181, 0.8375, 0.279], ["O", "9b", 0.1185, 0.4544, 0.7079], ["O", "9b", 0.1624, 0.6963, 0.5918], ["O", "9b", 0.1687, 0.7034, 0.2143], ["O", "9b", 0.1608, 0.4928, 0.1032]], "relaxed_in": "r²SCAN+U (U = 1.7 eV on Mn, 1.4 eV on Ti and 1 eV on V)", "starting_structure": "a calculated one from the Materials Project"}, "ground_state": {"method": "r²SCAN+U", "program": "dft", "energy_above_hull_meV_per_atom": 28, "magnetic_order": "ferrimagnetic", "kind_of_order_is_decided_in_this_method": false}, "notes_on_the_results": {"notes": ["Every transition is moved up by 0.83 eV, which makes the least direct gap 1.67 eV, as in HSE06. That is also its band gap, to within 0.02 eV.", "The transition across r²SCAN+U's least direct gap, at Γ, is forbidden or nearly so: its Kane energy 2|p|²/m is under 0.01 eV. No transition at that point up to 3.0 eV higher has a mean Kane energy of 1 eV.", "Some polarisation reaches 1 per μm at 1.71 eV, and at 1.81 eV all of them do, a spread of 0.09 eV. By axis, it is first reached at 1.81 eV across c and 1.71 eV along c. In between, the strongest absorption falls back to 0.88 per μm, at 1.77 eV.", "Up to 9 eV, the mean ε₂, smoothed, has 5 peaks, of which the lowest in energy and the most prominent are 1.8 at 1.9 eV, 0.97 at 2.4 eV, 0.78 at 2.8 eV and 2.7 at 5.3 eV.", "Light of 589 nm lies above the direct gap, so the index there is the real part of a complex one, which we haven't tested and which can change fast with the wavelength. The mean index doesn't rise from 656 nm to 486, where it is 2.34 and 1.82, so it has no Abbe number.", "Sunlight (AM1.5G) offers 23.7 mA/cm² above the band gap of 1.66 eV, of which a film 500 nm thick on a mirror, with no reflection at its front, absorbs 19.2. With only the radiative loss of a perfect absorber with that gap, a film's efficiency would be 23.9%.", "The remaining notes are on the crystal's structure and ground state.", "The magnetic order is undecided, since the lowest states are too close to rank with confidence.", "The gap depends on the order: in r²SCAN+U and on the same k-points, another state, with opposed spins and no net moment, has a gap that is 0.05 eV wider."]}, "run_times": {"this_property": ["HSE06 single point with band energies (36 atoms, 16 k-points, bands at 2 k-points, spin-polarised): 2.1 min on 16 vCPUs (AMD EPYC).", "r²SCAN+U single point with independent-particle optics, 2 runs (36 atoms, 98 k-points, spin-polarised): 2.0 min (1 k-point for the optics, 75 empty bands) and 24 min (129 empty bands) on 16 vCPUs (AMD EPYC).", "Together these used 7.4 vCPU-hours."]}}